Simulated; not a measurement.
{"fragment": "NH3", "formula": "H3N", "covered_by": "hfac*, 3 in the cell, or 1.6 a nm²", "abbreviations": {"hfac": "hexafluoroacetylacetonate, C5HO2F6"}, "face": "Ir(211)", "about": "Part of a network of reactions for the thermal atomic layer deposition of Ir on itself. The slab was cut from the crystal at rev-vdW-DF2's lattice (a = 3.859 Å), and is 8.5 Å thick, with its lowest 50% of atoms held. It has (111) terraces three atoms wide, between (100) steps. In rev-vdW-DF2's tests of this slab with Cl, CO and an adatom, a finer k-mesh than the energies' moved an energy of adsorption by up to 0.008 eV (0.4%), a wider cell (where the site was the same) by 0.009 eV (0.5%), and more held layers by 0.02 eV (1.2%), where the percentages are of those energies' mean size.", "method": "Plane-wave PAW DFT in our DFT code. rev-vdW-DF2 made the structures and vibrations, from starts that learned potentials proposed, and r²SCAN+rVV10, optB88-vdW and RPBE are single points on those structures. optB88-vdW is close kin to rev-vdW-DF2, so their agreement shows little. RPBE has no dispersion, so it binds large fragments too weakly, to the slab and to each other. A star marks what is adsorbed. Energies are electronic, with no zero-point energy unless they say so. PET-MAD ran with D3 dispersion. The slab is Ir120, with its lowest 60 atoms held, in a cell of 1.82 nm² by 27.5 Å, with a dipole correction. Its k-mesh is 2×2 shifted for structures and 2×2 shifted for energies, which are extrapolated from a Gaussian smearing of 0.2 eV. Each energy had a search for lower electronic states. rev-vdW-DF2's also tested for a magnet, and the other methods have spin only where it found one. In a bond or a structure the slab's atoms are marked (s) and the layer's (l), and z is from the slab's highest atom under the layer alone. Atoms count as bonded within 1.22 times the sum of their covalent radii plus 0.1 Å, and hollows of different stacking aren't told apart. Wavenumbers are with the slab held still, so by the reduced mass the stretch of a bond to one of its atoms is too low, by up to about half where that atom is much the lighter. The layer is held still too, so the stretch of a heavy atom's bond to one of its light atoms can be several times too low. The layer's copies are spectators, and whatever the equation names is added to them. Every structure has that same count, which stay whole on the slab but are arranged anew, and its energy is taken against the layer alone, as its own search arranged it, which needn't be the lowest way. What is added can squeeze the spectators into the rest of a small cell, which can cost more than on a wide face at this coverage. Only a metal atom that is added, bare or in a complex, may bond to spectators, and not if one of its ligands is their like. Any other bond to one counts as another species, and so as another step. Whether such a layer would form, or last at a process's temperature, isn't tested here.", "the_layer_alone_in_rev-vdW-DF2": {"copies_by_their_bonds": {"C to 1 Ir (×2); O to 1 Ir (×2)": 2, "C to 1 Ir (×2); O to 1 Ir": 1}}, "known_errors": ["Against 9 binding energies of H, O and small molecules on Ru, Rh and Ir, derived from measurements, the mean absolute error was 0.33 eV (29% of the mean size) in rev-vdW-DF2, 0.49 (43%) in r²SCAN+rVV10, 0.33 (29%) in optB88-vdW and 0.29 (25%) in RPBE. In rev-vdW-DF2, all of them were too strong. RPBE's error is mostly that of NH₃ and two alkanes, which it binds too weakly or not at all. In rev-vdW-DF2, 7 differences between them of over 0.2 eV (0.61 on average) were 25% off, and 100% had the right sign. So rev-vdW-DF2 missed our pass mark (0.2 eV and 25%, with differences under 50% off and 85% right in sign). Trends between faces are barely tested. No measured case had a halogen, a precursor or a large ligand, or was on Mo or a compound.", "That check is of clean faces. Among spectators only two values were checked, water's binding among O on Ru and CO's barrier to burning among O on Rh (with 0.44 of a layer, against the measured 0.5), and the mean absolute error was 0.18 eV (20% of the mean size) in rev-vdW-DF2, 0.33 (37%) in r²SCAN+rVV10, 0.18 (21%) in optB88-vdW and 0.27 (30%) in RPBE. These are too few for a pass.", "A lower arrangement may exist. A fragment that is no step's reactant has seldom had such a start.", "Of 161 random states and tops on covered faces, a search twice as long from another seed found one lower by over 0.1 eV for 29 (18%), by 1.12 eV at most, and only a higher one for 25. It found one for 1 of the 2 that had none.", "In 14 random cases with no spin in the narrower cells, VASP's r²SCAN+rVV10 gave the saddles' heights over their two ends within 0.008 eV of this program's on average (1.0% of their mean size), and 0.04 eV at worst."], "search": "The learned potential PET-MAD relaxed 66 starts, and then 48 changes to the lowest. Another learned potential relaxed the lowest again. DFT relaxed 4 of the proposed structures.", "reaction": "NH3(g) → NH3*", "its_energy_eV": {"covered": {"rev-vdW-DF2": -1.81, "r²SCAN+rVV10": -1.97, "optB88-vdW": -1.82, "RPBE": -1.25, "range": "0.72 eV, 42% of their mean size (0.16 eV without RPBE)", "signs": "agree"}, "clean": {"rev-vdW-DF2": -1.46, "r²SCAN+rVV10": -1.63, "optB88-vdW": -1.43, "RPBE": -0.95}}, "rise_from_the_clean_face_eV": {"rev-vdW-DF2": -0.35, "r²SCAN+rVV10": -0.34, "optB88-vdW": -0.39, "RPBE": -0.3, "range": "0.09 eV, 26% of their mean size (0.05 eV without RPBE)", "signs": "agree"}, "in_rev-vdW-DF2": {"bonded": "N to 1 Ir", "bonded_on_the_clean_face": "N to 1 Ir", "bonds_to_the_slab_Å": {"N1–Ir(s)": [2.14]}, "own_bonds_Å": {"N1–H2": 1.03, "N1–H3": 1.03, "N1–H4": 1.02}, "bader_charge_e": 0.26, "bader_charges_e": {"N1": -0.99, "H2": 0.43, "H3": 0.41, "H4": 0.41}, "work_function_eV": {"the_layer_alone": 5.92, "with_it": 5.56}, "wavenumbers_cm-1": "98 152 188 408 700 737 1239 1585 1599 3292 3395 3439", "to_the_nearest_spectators_Å": ["H2–O(l) 2.08", "H4–F(l) 2.41", "H3–F(l) 3.14"], "structure_Å": "N1 0.00 0.00 2.05; H2 -0.37 0.88 2.43; H3 1.01 -0.03 2.24; H4 -0.45 -0.77 2.55; Ir(s) -0.35 -0.13 -0.05; O(l) -1.07 2.79 1.98; F(l) -2.76 -0.33 3.07; F(l) 3.35 1.57 3.58"}, "notes": ["Some of the clean face's values are from a cell of another width."], "run_times": ["a search for a fragment's layers with the learned potential PET-MAD (218 atoms): 7,757 s on 16 vCPUs (AMD EPYC).", "anneals by molecular dynamics, and relaxations with a learned potential, and not DFT (162 atoms): 133 s on one shared H100.", "relaxations with a learned potential, and not DFT, 2 runs (162 to 166 atoms): 1 to 2 s each on one shared H100.", "rev-vdW-DF2 relaxation of a slab in our DFT code, 8 runs (162 to 166 atoms): 438 to 1,271 s each on 16 vCPUs (AMD EPYC, Intel Xeon).", "rev-vdW-DF2 single point on a slab in our DFT code, with a search for lower electronic states, 4 runs (162 to 166 atoms): 148 to 1,115 s each on 16 vCPUs (AMD EPYC, Intel Xeon).", "a search for a fragment's poses with the learned potential PET-MAD (124 atoms): 221 s on 16 vCPUs (Intel Xeon).", "a search for a fragment's poses among spectators with the learned potential PET-MAD (166 atoms): 1,420 s on 16 vCPUs (Intel Xeon).", "r²SCAN+rVV10 single point on a slab in our DFT code, with a search for lower electronic states, 2 runs (162 to 166 atoms): 319 to 617 s each on 16 vCPUs (AMD EPYC, Intel Xeon).", "optB88-vdW single point on a slab in our DFT code, with a search for lower electronic states, 2 runs (162 to 166 atoms): 113 to 151 s each on 16 vCPUs (AMD EPYC, Intel Xeon).", "RPBE single point on a slab in our DFT code, with a search for lower electronic states, 2 runs (162 to 166 atoms): 130 to 136 s each on 16 vCPUs (AMD EPYC, Intel Xeon).", "rev-vdW-DF2 force constants of an adsorbate by finite differences in our DFT code (166 atoms): 2,467 s on 16 vCPUs (Intel Xeon)."]}